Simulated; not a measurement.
{"formula": "Ba2BiFeO6", "space_group": "Fm-3m", "property": "magnetocrystalline anisotropy and orbital moments", "method": {"name": "r²SCAN with spin–orbit coupling, in the projected form, by second variation", "program": "dft", "known_error": "On insulators with first-row d³ or high-spin d⁵ ions in our tests, it missed the measured anisotropy by up to 0.35 meV per magnetic atom. On eight of those in the DFT code, second variation missed by up to 0.13 meV, which was half of that crystal's measured value, and gave the wrong sign for one with a tiny anisotropy. r²SCAN has no unique form for spins that can tilt. On 60 random magnets with small cells, in the DFT code but with older PAW data and coarser k-meshes, the spin–orbit part in its multicollinear form, which we trust less, differed from the projected form's by a median of 21%, and had the other sign for 6. In the projected form, second variation came within 10% of self-consistent runs for 56 of the 58 of those that had both."}, "notes": ["These values belong to the calculated collinear order, which may well not be the real one, and another order would have others.", "With so heavy an element, second variation can be a third off a self-consistent result.", "None of the insulators with first-row d³ or high-spin d⁵ ions that we set against measurement had a measured anisotropy over 0.3 meV per magnetic atom. Where the calculated one was larger, PBE and r²SCAN have differed by as much as a factor of two or three.", "The anisotropy is for 0 K, and includes the dipolar energy. We haven't tested the orbital moments against measurements.", "The remaining notes are on the crystal's structure and ground state.", "In our tests on oxides, the gap in r²SCAN with a U missed measured ones by 0.5 eV on average, and was about as often too wide as too narrow.", "r²SCAN+U can choose the wrong magnetic order, or give one to a crystal that really has none."], "caution": "The crystal's structure or ground state is in some doubt; see the notes after the results.", "structure": {"cell": {"a": 8.266}, "sites": [["Ba", "8c", 0.25, 0.25, 0.25], ["Bi", "4a", 0, 0, 0], ["Fe", "4b", 0.5, 0.5, 0.5], ["O", "24e", 0.2554, 0, 0]], "relaxed_in": "r²SCAN+U (U = 2.5 eV on Fe)", "starting_structure": "a calculated one from the Alexandria database"}, "values": {"anisotropy_constant_MJ_per_m3": -1.07, "anisotropy_energy_meV_per_magnetic_atom": -0.95, "easy_plane_at_right_angles_to": "c", "direction_is_clear_of_the_known_error": true, "orbital_moments_μB": {"spins along c": {"Fe": 0.017}, "spins along a": {"Fe": 0.016}}}, "ground_state": {"method": "r²SCAN+U", "program": "dft", "energy_above_hull_meV_per_atom": 0, "magnetic_order": "antiferromagnetic"}, "notes_on_the_results": {"notes": ["In the calculated order, spins are opposed in 2/3 of the Fe–Fe pairs at 5.84 Å and in none at 8.27 Å. The real crystal's pattern can be another.", "Spin–orbit coupling is added to the collinear state by second variation. In r²SCAN the spin moments within atomic spheres are Fe ±3.78; O ±0.07 and ±0.02 μB. This calculation leaves out the U, so its moments and gap differ from the ground state's.", "The spins lie in the plane at right angles to c. Along c they cost 0.95 meV per magnetic atom more, so K = −1.07 MJ/m³. The order has less symmetry than the crystal, and this is for the domain whose spins are reversed by the shortest step along [011] and kept by that along [110].", "In meV per magnetic atom, the energy along a less that along c is made of −0.91 from spin–orbit coupling in second variation and −0.03 from the dipolar fields between the atoms (without a sample's shape). Half the change in each element's spin–orbit energy is Ba +0.00, Bi −0.81, Fe −0.13, O +0.00. That splits what two elements cause together equally between them, and would add up to the first part if second order were exact.", "Orbital moments are means over a site's atoms, projected on orthogonalised (Löwdin) atomic orbitals, in second variation, and positive where parallel to the atom's spin.", "The dipolar part is summed over the spin density of the run without spin–orbit coupling. It leaves out each atom's field on itself, taking an atom to be all the points that lie nearest to it. With touching spheres as the atoms, it would be −0.04 meV per magnetic atom, in place of −0.03.", "In its projected form, r²SCAN sees the spin density only along the direction that is being tested, so a tilt of the spins away from that direction has no exchange field.", "The finest k-mesh has 1,960 points, with a smearing of 0.1 eV. The directions are compared by their free energies at that smearing. The PAW data and the cutoff, of 594 eV, are the defaults of the DFT code.", "The remaining notes are on the crystal's structure and ground state.", "In its magnetic order, a distortion strains the crystal by up to 0.2%, which is averaged out in the structure that is given."]}, "run_times": {"this_property": ["r²SCAN single point, 2 runs (20 atoms, spin-polarised): 17 s (64 k-points) and 19 s (245 k-points) on 8 vCPUs (Intel Xeon).", "NumPy and SciPy, dipolar sum over the spin density: 7 s on 8 vCPUs (Intel Xeon).", "r²SCAN single point with force-theorem magnetic anisotropy, continued from the converged state (20 atoms, 245 k-points, 1,960-point k-mesh for the non-self-consistent bands, spin-polarised): 6.3 min on 8 vCPUs (Intel Xeon).", "Together these used 56 vCPU-minutes."]}}